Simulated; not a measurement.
{"formula": "C9H13N3OSSn", "space_group": "P2_1", "property": "effective masses", "method": {"name": "r²SCAN+rVV10 without spin–orbit coupling or phonons, as the bare bands' conductivity masses, averaged over each edge's carriers at 300 K", "program": "The DFT code and BoltzTraP2 26.3.1"}, "notes": ["A carrier's mass is the harmonic mean over directions.", "The distance to the next band is the least at one k-point, among the states within 0.1 eV of the edge.", "A density-of-states mass gives the effective density of states at 300 K, and can lie under the conductivity mass where a band isn't parabolic.", "Values are capped at 50 mₑ. A heavier mass is only rough, and the interpolation's noise can make it far too light.", "Coordinates of k are in the reciprocal axes of the conventional cell.", "The remaining notes are on the crystal's structure and ground state.", "The gap in r²SCAN+rVV10 is typically 20 to 30% too narrow, by our tests."], "caution": "Some of these results are doubtful; see the notes after them.", "values": {"electron_mass_mₑ": 11, "electron_masses_by_direction_mₑ": {"at 16° from the normal to the ab plane": 6.8, "along b": 15, "at 16° from a": 22}, "electron_density_of_states_mass_mₑ": 8.7, "effective_density_of_conduction_states_at_300_K_per_cm3": 6.4e+20, "conduction_bottom_at": "Γ", "distance_to_the_next_conduction_band_eV": 0.0, "hole_mass_mₑ": 5.7, "hole_masses_by_direction_mₑ": {"along b": 2.1, "at 5° from [101]": 28, "at 12° from [10−1]": "over 50"}, "hole_density_of_states_mass_mₑ": 7.2, "effective_density_of_valence_states_at_300_K_per_cm3": 4.9e+20, "valence_top_at": "zone-boundary point k = (0.5, 0, 0)", "distance_to_the_next_valence_band_eV": 0.26}, "structure": {"cell": {"a": 8.119, "b": 7.127, "c": 10.765, "beta": 98.58}, "sites": [["N", "2a", 0.0177, 0.0359, 0.4395], ["N", "2a", 0.0622, 0.5, 0.8846], ["N", "2a", 0.3567, 0.0307, 0.2787], ["H", "2a", 0.0178, 0.4601, 0.1869], ["H", "2a", 0.161, 0.6284, 0.3547], ["H", "2a", 0.1795, 0.2548, 0.7089], ["H", "2a", 0.1839, 0.8704, 0.6525], ["H", "2a", 0.3128, 0.1631, 0.6059], ["H", "2a", 0.381, 0.6274, 0.3576], ["H", "2a", 0.3377, 0.4145, 0.1432], ["H", "2a", 0.4015, 0.863, 0.7078], ["H", "2a", 0.2695, 0.4118, 0.3508], ["H", "2a", 0.3647, 0.3904, -0.0165], ["H", "2a", 0.361, 0.6155, 0.051], ["H", "2a", 0.3991, 0.264, 0.7531], ["H", "2a", 0.2599, 0.7375, 0.7898], ["Sn", "2a", 0.3091, 0.5395, 0.5882], ["C", "2a", 0.0025, 0.4756, 0.0861], ["C", "2a", 0.1009, 0.0065, 0.1343], ["C", "2a", 0.0992, 0.0316, 0.3601], ["C", "2a", 0.1229, 0.4826, 0.0096], ["C", "2a", 0.1942, 0.0246, 0.2591], ["C", "2a", 0.2764, 0.5542, 0.3882], ["C", "2a", 0.2979, 0.2717, 0.6743], ["C", "2a", 0.3068, 0.4747, 0.0497], ["C", "2a", 0.2856, 0.7837, 0.6982], ["O", "2a", 0.4236, 1.0441, 0.3981], ["S", "2a", 0.1925, -0.0087, 0.9997]], "relaxed_in": "r²SCAN+rVV10", "starting_structure": "a measured one from the Crystallography Open Database"}, "ground_state": {"method": "r²SCAN+rVV10", "program": "dft", "energy_above_hull_meV_per_atom": 319, "magnetic_order": "none"}, "notes_on_the_results": {"notes": ["Holes, whose edge lies at the zone-boundary point k = (0.5, 0, 0): 2.08 mₑ along b, 28.0 at 5° from [101] and 98 at 12° from [10−1], with a harmonic mean of 5.71. Their density-of-states mass, with all bands and valleys, is 7.24 mₑ. At the edge's own wavevector, the next band lies 0.41 eV lower. Among the states within 0.1 eV of the edge, that vertical distance falls to about 0.26 eV.", "The remaining notes are on the crystal's structure and ground state.", "The crystal's relaxation moved far from the starting structure.", "Its volume ends 7% smaller than in the measured structure from which it began. The calculation leaves out thermal and zero-point expansion."], "on_the_method": {"known_error": "We have no test on bands as narrow as its electrons' and holes', whose masses depend strongly on the functional, and whose real carriers often hop as small polarons."}}, "run_times": {"this_property": ["r²SCAN+rVV10 single point with band energies, 6 runs (56 atoms, 18 k-points): from 20 s (bands at 1 k-point) to 3.3 min (bands at 245 k-points) on 16 vCPUs, summing to 9.7 min.", "BoltzTraP2, band interpolation and Boltzmann transport (56 atoms, 4 bands, 435 irreducible k-points): 3 s on 4 vCPUs (AMD EPYC).", "Together these used 2.6 vCPU-hours."]}}